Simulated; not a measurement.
{"formula": "Sr2ZnPdO5", "space_group": "Cmc2_1", "property": "point defect", "of": {"defect": "O vacancy", "site": ["O", "4a", 0, 0.358, 0.678]}, "method": {"name": "r²SCAN supercell at one k-point, searched from several starting structures in PBEsol, corrected for its size, and set against HSE06's band edges", "program": "VASP 6.6.1, with our DFT code for the band edges and the permittivity, our DFT code for the search for higher spins, and pydefect 0.10.1 for the correction", "known_error": "Seven anion vacancies' levels were 0.6 eV from measured ones on average; formation energies were 0.5 eV off for Schottky and Frenkel pairs, nearly all in halides, and a like calculation of neutral oxygen vacancies was 0.8 eV off."}, "notes": ["Charges from +2 to 0 were calculated, in a supercell of 90 atoms whose images lie 10.3 Å apart. There, at one mean-value k-point, away from Γ, VASP relaxed seven defect structures with PBEsol, and then, with r²SCAN, the best at each charge that the defect held. A relaxation stops, often at its first step in the second functional, once it is predicted to gain under 4 meV more in the first or 8 meV in the second, and that gain is counted. One that runs out of steps may have up to 50 meV left. The size correction (after Kumagai and Oba) uses a static permittivity of 12.5 to 17.6 by axis. Of three sites it is on the one that is lowest at a charge of +2, by 0.05 and 0.17 eV in PBEsol. Its other charges were started only there, and on another site its levels may differ. Of the five sites that O has, only three were calculated.", "The remaining notes are on the crystal's structure and ground state.", "The gap of an oxide of Zn, Cd, In or tetravalent Sn in r²SCAN is often half the real one."], "caution": "Some of these results are doubtful; see the notes after them.", "values": {"host_band_gap_eV": 1.92, "stable_charges": null, "transition_levels": [{"charges": "+2/+1", "above_valence_band_eV": null, "below_conduction_band_eV": null}, {"charges": "+1/0", "above_valence_band_eV": 1.11, "below_conduction_band_eV": 0.81}], "formation_energy_with_fermi_level_at_valence_band_top_eV": {"+2": null, "+1": 0.72, "0": 1.82}, "formation_energy_with_fermi_level_in_mid_gap_eV": 1.68, "growth_for_these_energies": {"chemical_potentials_from_elements_at_0_K_eV": {"O": -0.39}, "in_equilibrium_with": ["the phases into which the crystal would decompose, in its place", "solid ZnO from the Materials Project", "solid Sr₂Pd₃O₈ from Alexandria", "solid Sr₃ZnPdO₆ (structure by analogy)", "solid SrPd₃O₄ from the Materials Project"]}, "unpaired_electrons": {"+2": null, "+1": 1, "0": 0}}, "structure": {"cell": {"a": 3.28, "b": 14.184, "c": 10.296}, "sites": [["Sr", "4a", 0, 0.0998, 0], ["Sr", "4a", 0, 0.1297, 0.3717], ["Zn", "4a", 0, 0.4496, 0.2193], ["Pd", "4a", 0, 0.2174, 0.6521], ["O", "4a", 0, 0.0723, 0.6232], ["O", "4a", 0, 0.2745, 0.0289], ["O", "4a", 0, 0.2989, 0.2735], ["O", "4a", 0, 0.358, 0.678], ["O", "4a", 0, 0.4989, 0.3881]], "relaxed_in": "r²SCAN", "starting_structure": "a calculated one from the Alexandria database"}, "ground_state": {"method": "r²SCAN", "program": "our DFT code", "energy_above_hull_meV_per_atom": 63, "magnetic_order": "none"}, "notes_on_the_results": {"notes": ["Aligned by the mean electrostatic potential, HSE06's valence-band top lies 0.91 eV below r²SCAN's, and its conduction-band bottom 0.35 eV above r²SCAN's, whose gap is 0.65 eV with the supercell's settings. Unless it is said below, a deep level stays put while those edges move, so its depth changes by that edge's shift.", "At a charge of +2, its nearest Pd (at first 2.01 Å away) moves about 0.1 Å outwards. At a charge of +1, with one unpaired electron and 84% of the atoms' spin on one Pd and one O, its nearest Pd (at first 2.01 Å away) moves about 0.05 Å outwards. At a charge of 0, its nearest Pd (at first 2.01 Å away) moves about 0.15 Å inwards.", "By these energies the crystal can't form from O₂ at 1000 K and 1 bar (−1.10 eV for O), so, of the growths that its competing phases allow, the one that needs the least of that gas is taken, whether or not it is the best. These energies put the crystal 63 meV per atom above its competing phases of other formulas, so it is taken as level with them, which narrows the chemical potentials' range or fixes them.", "Where a closed shell's last filled and first empty orbitals lay close in energy and were at least partly localised, our DFT code relaxed it in r²SCAN both without spin and as a triplet. For the charge of +2, where they lay 0.05 eV apart, the triplet puts a hole into the valence band, and so isn't counted as a state of the defect; its total energy is 0.16 eV lower than the closed shell's. With the true, wider gap the defect might hold such a triplet, so the spin at +2 is unsure in r²SCAN. No state with opposed spins and no net moment was sought.", "At a charge of 0 the defect can capture a hole from the valence-band top, which frees 1.11 eV. Its luminescence isn't settled, since with the atoms held the charge of +1 didn't stay on the defect, so these numbers are only for information. The atoms then move, by 3.1 amu^½ Å in mass-weighted distance, and give 0.48 eV to phonons, so the emission peaks at 0.62 eV. Of that relaxation, 0.10 eV is the correction for the cell's size, mostly for the ions' polarisation beyond it. The motion and its forces are only those within the cell. By the forces that set off that motion, the phonons' mean energy is 16 meV, and so the Huang–Rhys factor is 31. That makes the band 0.20 eV wide at half its height in the cold, and 0.38 eV at 300 K. The two states' parabolas cross 0.20 eV up, which is the classical barrier to capture without light. Any error in HSE06's gap passes into these energies.", "No run was made at a negative charge, since the search stops where PBEsol shows no level of the defect's own for more electrons, so such a state isn't ruled out.", "This method gives each carrier all of its band edge's move from r²SCAN to HSE06, or none of it, though a carrier may really take a part. Carriers that several atoms near the defect share are given none, which may leave the calculated state too low at a charge of +2. So the energy at a charge of +2 turns on that, and isn't settled. That leaves the list of stable charges and the level (+2/+1) unsettled.", "These numbers aren't settled, and are only for information. The charges that came out stable are +2, +1 and 0. With the Fermi level at the valence-band top, the formation energy came out at 0.37 eV at a charge of +2. Counted from the valence-band top, the runs put the level (+2/+1) at 0.34 eV.", "No growth is in equilibrium with so unstable a crystal. Its own atoms' chemical potentials are on average 0.06 eV higher than those that are used, and one element's may be many times that, which would shift the formation energies, but not the levels."]}, "run_times": {"this_property": ["Our DFT code, r²SCAN single point (18 atoms, 81 k-points): 49 s on 4 vCPUs (Intel Xeon).", "Our DFT code, HSE06 single point with band energies (18 atoms, 80 k-points, bands at 4 k-points): 2.2 min on 16 vCPUs (AMD EPYC).", "Our DFT code, r²SCAN single point with band energies (18 atoms, 80 k-points, bands at 4 k-points): 23 s on 4 vCPUs (Intel Xeon).", "Our DFT code, r²SCAN DFPT Γ-point phonons, permittivity and Born charges with their ground state (18 atoms, 120 k-points, further k-points of its own for the field's response): 76 s on 16 vCPUs (AMD EPYC).", "pydefect, finite-size charge corrections, 11 runs: 2 to 3 s each on 4 vCPUs, summing to 31 s.", "Our DFT code, r²SCAN relaxation of a supercell's atoms, to compare its spins, 2 runs (89 atoms, 1 k-point, 4 steps): 5.5 min and 12 min (spin-polarised) on 4 vCPUs (Intel Xeon).", "Its runs, timed or not, include those on the perfect crystal, and any on an element, but not those behind its hull of competing phases."]}}